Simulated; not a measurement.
{"formula": "SrMnO3", "space_group": "P6_3/mmc", "property": "altermagnetism and spin splitting", "method": {"name": "r²SCAN+U (U = 1.7 eV on Mn)", "program": "dft", "known_error": "Its classing of a given order agreed with a second analysis for all 137 antiferromagnets in our tests, and r²SCAN overstated the largest splitting by 40% in the one metal that we set against photoemission (Yang et al., arXiv:2405.12575)."}, "notes": ["In the calculated order, spins are opposed in all of the Mn2–Mn2 pairs at 2.51 Å. An element's sites are numbered as they come in the structure. The real crystal's pattern can be another.", "A mean splitting is over a k-mesh with points where symmetry allows no splitting, which in our tests made it typically 5% too low, and can hide most of a small one.", "The remaining notes are on the crystal's structure and ground state.", "In our tests on oxides, the gap in r²SCAN with a U missed measured ones by 0.5 eV on average, and was about as often too wide as too narrow.", "r²SCAN+U can choose the wrong magnetic order, or give one to a crystal that really has none."], "values": {"is_altermagnet": true, "largest_spin_moment_within_a_sphere_μB": 2.51, "wave_type": "g", "mean_splitting_in_the_top_1_eV_of_filled_states_eV": 0.008, "mean_splitting_in_the_bottom_1_eV_of_empty_states_eV": 0.005, "largest_splitting_in_those_filled_states_eV": 0.087, "is_clearly_below_other_sorts_of_order": true, "best_other_order_less_best_altermagnet_meV_per_magnetic_atom": 3.5}, "measured": ["Measured on SrMnO3 (cubic perovskite, Pm-3m): ordered moment 2.6 μB (for Mn).", "Measured on SrMnO3 (Pm-3m): ordered moment 2.6 μB (for Mn, 77 K, neutron diffraction).", "Measured on SrMnO3 (cubic, Pm-3m): ordered moment 2.6 μB (for Mn, 77 K)."], "structure": {"cell": {"a": 5.427, "c": 13.398}, "sites": [["Sr", "2b", 0, 0, 0.25], ["Sr", "4f", "1/3", "2/3", 0.0886], ["Mn", "2a", 0, 0, 0], ["Mn", "4f", "1/3", "2/3", 0.6565], ["O", "6h", 0.5145, 0.029, 0.25], ["O", "12k", 0.1647, 0.3294, 0.5811]], "relaxed_in": "r²SCAN+U (U = 1.7 eV on Mn)", "starting_structure": "a calculated one from the Materials Project"}, "ground_state": {"method": "r²SCAN+U", "program": "dft", "energy_above_hull_meV_per_atom": 7, "magnetic_order": "antiferromagnetic"}, "notes_on_the_results": {"notes": ["It is an altermagnet, of g-wave type. No translation or inversion takes one spin's atoms to the other's, but a sixfold screw rotation does. So the two spins' bands are split, with a sign that changes across four surfaces through Γ. Of the orders that were searched, the best that isn't an altermagnet lies 3.5 meV per Mn higher. An order that alternates from cell to cell is no altermagnet. For each of the 3 distinct ways to double the cell, the one that is most like this order was also run, with no atom moved from this order's own relaxed structure. The lowest of those, which alternates across the (001) planes, lies 13 meV per Mn higher. The energy that is given for the best other order counts the lowest of the doubled cells too.", "The splittings leave out spin–orbit coupling, and are between each band and the same band of the other spin at its k-point. The largest splitting found in the top 1 eV of the filled states is 0.087 eV, between −0.81 and −0.72 eV from the valence top, at a point near k = (0.25, 0, 0.33). Bands are paired in order of energy, which understates a splitting where they cross. Here k is in the reciprocal axes of the conventional cell.", "The remaining notes are on the crystal's structure and ground state.", "The crystal lies 7 meV per atom above another structure of this formula, one from the Materials Project in space group C222_1."]}, "run_times": {"this_property": ["r²SCAN+U single point, 4 runs (spin-polarised): from 24 s (30 atoms, 144 k-points) to 84 s (60 atoms, 72 k-points) on 16 vCPUs (AMD EPYC), summing to 3.3 min."]}}